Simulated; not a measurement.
{"formula": "Sr2Pd", "space_group": "Pnma", "property": "surface energy and work function", "of": {"face": "(1 0 0)", "termination": "Sr, with Sr at 1.40 Å beneath it as cut"}, "method": {"name": "r²SCAN on a slab", "program": "dft", "known_error": "In our r²SCAN tests, work functions were 0.2 eV too low on average and up to 0.7 (37 faces of 16 crystals), and five elements' mean surface energies within 21% of measurement; compounds' are untested."}, "notes": ["The surface stress is rough: in our test on one face of a metal, it went from 0.8 to 1.9 N/m with the mesh and the thickness.", "The cut isn't flat, but goes round some atoms.", "The cut breaks 21.3 Sr–Sr (3.70 to 4.09 Å) and 17.0 Sr–Pd (3.28 to 3.67 Å) bonds per nm², for the two new faces together.", "The slab is bare and stoichiometric. A learned potential (PET-OMat) chose its cut and starting positions, from which r²SCAN relaxed it. A reconstruction may have been missed, and no other thickness was tried."], "caution": "Some of these results are doubtful; see the notes after them.", "structure": {"cell": {"a": 8.36, "b": 4.778, "c": 9.829}, "sites": [["Sr", "4c", 0.0189, 0.25, 0.1675], ["Sr", "4c", 0.1489, 0.25, 0.5685], ["Pd", "4c", 0.2611, 0.25, 0.8804]], "relaxed_in": "r²SCAN", "starting_structure": "a calculated one from the Materials Project", "slab": {"atoms": 24, "thickness_A": 16.7, "surface_cell": {"a": 4.78, "b": 9.83, "gamma": 90.0}}}, "values": {"surface_energy_J_per_m2": 0.41, "work_function_eV": 2.62, "tensile_surface_stress_averaged_over_directions_N_per_m": 1.0, "outer_atoms_move_out_from_slab_middle_A": {"Sr": -0.25}}, "ground_state": {"method": "r²SCAN", "program": "dft", "energy_above_hull_meV_per_atom": 51, "magnetic_order": "none"}, "notes_on_the_results": {"notes": ["Relaxing moves Sr atoms by up to 1.1 Å, so the values are of a face that has rearranged, and may no longer end as it was cut.", "Another cut of this face gives 0.48 J/m².", "The remaining notes are on the crystal's structure and ground state.", "Another structure of this formula, one from Alexandria in space group C2/m, lies 39 meV per atom below the crystal."]}, "run_times": {"this_property": ["The learned potential PET-OMat, first guess at the structure, which DFT may not use (12 atoms): 11 s on 4 vCPUs (AMD EPYC).", "The learned potential PET-OMat, screening and relaxations of candidate slabs, 3 runs (at most 112 atoms): from 36 s (1 face) to 5.7 min (13 faces) on 16 vCPUs (AMD EPYC), summing to 7.2 min.", "r²SCAN relaxation in a fixed cell, 6 runs (24 atoms, cell with vacuum): from 39 s (32 k-points, 4 steps) to 64 s (40 k-points, 6 steps) on 16 vCPUs (AMD EPYC), summing to 5.1 min.", "r²SCAN single point, 9 runs: from 19 s (12 atoms, 588 k-points) to 59 s (24 atoms, 60 k-points, cell with vacuum) on 16 vCPUs (AMD EPYC), summing to 5.8 min.", "Together these used 4.8 vCPU-hours.", "These runs were for 6 cuts of its faces together."]}}